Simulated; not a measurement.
{"film": "amorphous Ga–Zn oxide (Ga:Zn = 5:1)", "defect": "one added H", "method": "Plane-wave PAW DFT in VASP 6.6.1, with the potentials In_d, Ga_d_GW, Zn, O and H, at 450 eV, in a periodic amorphous cell of about 72 metal atoms, made self-consistent at the one k-point (¼, ¼, ¼). Each run begins with a rough one in PBEsol, which in a charged cell gives a BRMIX warning, as it starts from neutral atoms. Every run is a single point at a structure that r²SCAN relaxed in our DFT code, in a cell that a learned potential had quenched. A defect's structure is a minimum from a search about one site. It needn't be the lowest there, nor its charge the stable one. The cell has one defect for about 100 O, and a uniform background cancels any charge. Its O are matched to the perfect film's by the least movement, which also names any vacant site, and a distance from the defect is from the nearest of that site and its H. r²SCAN and LAK are meta-GGAs, and HSE06 is a screened hybrid. A quadrupole coupling, as NMR sees it, is C_Q = eQV_zz/h, where V_zz is the largest principal value in size of the electric field gradient at the nucleus, with the atoms at rest and no spin. η is that tensor's asymmetry, from 0 to 1, and near 1 the sign of C_Q means little. Q is 2.85783 for ²H, −25.58 for ¹⁷O, 772 for ¹¹⁵In, 107 for ⁷¹Ga and 122 for ⁶⁷Zn, in mb (Pyykkö, Mol. Phys. 116, 1328, 2018), the last good to 8%. The cores are frozen, so their polarisation is left out. The atoms described are any H, any hydroxyl's O, the nearest metal to any H on metal and, where electrons are trapped, the nearby metal or pair of metals whose spheres gain most s electrons in r²SCAN. Beside an H, those must also match the metals that hold the electrons in our DFT code. If that leaves no O or no metal, the most changed one is added, which is that within 4 Å whose 1s level the defect moves most, up or down. In, Ga and Zn count as bonded to O within 2.65, 2.35 and 2.5 Å, and to H within 2.45, 2.2 and 2.25, and H to O within 1.3.", "film's_making": "The film is modelled by 8 cubic, periodic and stoichiometric cells of 174 atoms, with no surface and no hydrogen of their own. A learned potential cooled each from a melt, at 10 K/ps from 1,900 to 700 K, at no pressure. r²SCAN relaxed the cells to zero pressure, though a cube keeps a shear stress of about 1 GPa, and aged them: it put a vacancy (neutral, and +2) or a proton at each O, or a hydride beside each metal atom, relaxed, undid that and relaxed again, and kept any form that was over 0.04 eV lower with no O–O or metal–metal bond. A wider search can still find lower ones. A sputtered or ALD film isn't made so, and its structure may differ.", "known_errors": "Against PySCF's r²SCAN with all electrons in 11 small molecules, the gradients at In, Ga and Zn were on average 10 to 12% too small with the usual potentials, and 2 to 4% with semicore ones, which free the next s and p shells. With either they were about 4% too small at O, and 3% too large at H. In four cells of amorphous InGaZnO₄, semicore potentials raised In's by 10%, Ga's by 9% and Zn's by 4%. No value here is corrected for that. In five defects' cells with the usual potentials, a cutoff of 600 eV or four k-points moved an element's in r²SCAN by under 1% on average. No larger cell was tried, and no second code has repeated a film.", "lab_check": "Against seven measured couplings of Zn, Ga and O in crystalline oxides and hydroxides, r²SCAN's median miss was 20%, which misses our bar of 15%, LAK's 20% and HSE06's 18%. r²SCAN's were 20 to 26% too small at three Ga, 43% at the one Zn, and up to 17% too large at three O. With semicore potentials, which we tried afterwards, its median miss was 18%. We found none at In or H, or in a film.", "series": "Quadrupole couplings: added H atoms in amorphous Ga–Zn oxide (Ga:Zn = 5:1)", "cell": {"name": "cell 5, site 72", "atoms_with_no_defect": "Ga60 Zn12 O102", "side_Å": 12.83, "film's_density_g/cm³": 5.2}, "charge": "−1", "hydrogen_is": "H on metal", "atoms_within_4_Å_of_the_defect_or_described_below,_by_their_numbers_in_this_cell,_xyz_in_Å": "H 174: 0.00 0.00 0.00; Ga 19: -0.89 -1.14 0.53; O 91: -0.14 -0.72 -2.45; O 137: 0.08 -1.80 2.03; Ga 17: 1.67 -1.00 -1.91; O 78: -2.57 -0.49 1.01; Ga 49: -0.87 1.02 -2.49; O 77: 2.58 0.29 -1.13; O 160: 1.25 -2.46 -0.83; O 92: -2.21 1.50 -1.29; O 163: -1.67 -2.47 -0.60; O 159: -0.68 3.12 0.48; Ga 25: 2.13 1.98 -1.43; O 166: 0.50 2.26 -2.27; O 143: 0.16 1.02 3.07; Zn 64: -1.13 2.28 2.19; O 72: 2.20 2.52 0.39; Ga 15: 0.94 -0.60 3.20; Zn 61: 1.56 -2.91 1.18; Ga 56: -1.03 -2.38 -2.36; Ga 40: -3.49 0.61 -0.21; O 100: -3.07 1.95 1.37", "about_this_form": ["This form came from a search for H on metal, which usually isn't the lowest at this charge: in r²SCAN a hydroxyl beside a metal–metal bond is often lower."], "nuclei": [{"nucleus": "²H of atom 174", "is": "an H on metal", "neighbours_(and_how_many_O_each_metal_has)": "Ga at 1.54 Å (3 O); nearest O at 2.56 and 2.71 Å", "C_Q_MHz": {"r²SCAN": 0.079, "LAK": 0.082, "HSE06": 0.079}, "η": {"r²SCAN": 0.02, "LAK": 0.03, "HSE06": 0.02}}, {"nucleus": "¹⁷O of atom 137", "is": "the most changed O within 4 Å", "neighbours_(and_how_many_O_each_metal_has)": "Ga at 1.88 Å (4 O), Ga at 1.90 Å (3 O), Zn at 2.03 Å (4 O), Ga at 2.21 Å (5 O)", "from_the_defect_Å": 2.71, "in_the_perfect_film": "Ga at 1.81 Å (4 O), Ga at 1.83 Å (4 O), Zn at 1.94 Å (4 O)", "moved_from_there_Å": 0.8, "in_the_perfect_film_in_r²SCAN": {"C_Q_MHz": 4.86, "η": 0.95}, "C_Q_MHz": {"r²SCAN": -2.51, "LAK": -2.42, "HSE06": -2.62}, "η": {"r²SCAN": 0.89, "LAK": 0.87, "HSE06": 0.86}}, {"nucleus": "⁷¹Ga of atom 19", "is": "the nearest metal to an H on metal", "neighbours": "O at 1.86, 1.90 and 1.91 Å; H at 1.54 Å; nearest metal Zn at 3.09 Å", "from_the_defect_Å": 1.54, "in_the_perfect_film": "O at 1.81, 1.85, 1.87 and 1.87 Å; nearest metal Ga at 2.99 Å", "moved_from_there_Å": 1.1, "in_the_perfect_film_in_r²SCAN": {"C_Q_MHz": 12.6, "η": 0.8}, "C_Q_MHz": {"r²SCAN": -27.9, "LAK": -27.7, "HSE06": -28.5}, "η": {"r²SCAN": 0.47, "LAK": 0.47, "HSE06": 0.46}}], "other_atoms_within_4_Å": {"columns": "the atom (and its neighbours), its distance from the defect in Å, C_Q in MHz in the perfect film in r²SCAN, the same here in r²SCAN, LAK and HSE06, and η here in r²SCAN", "rows": ["O 91 (Ga3) 2.56 6.08 6.88 6.54 7.01 0.26", "Ga 17 (4 O) 2.72 -24.5 -23.5 -23.5 -24.5 0.71", "O 78 (Ga3) 2.80 6.30 5.46 5.23 5.61 0.26", "Ga 49 (4 O) 2.82 -7.5 -8.0 -7.9 -8.2 0.58", "O 77 (Ga2) 2.83 5.11 5.21 4.87 5.37 0.65", "O 160 (Ga2Zn) 2.89 3.60 5.42 5.20 5.55 0.38", "O 92 (Ga3) 2.96 6.05 6.28 5.99 6.43 0.43", "O 163 (Ga3) 3.04 5.85 5.62 5.32 5.77 0.28", "O 159 (Ga2Zn) 3.23 5.68 5.85 5.44 6.02 0.39", "Ga 25 (4 O) 3.24 -15.5 -15.3 -15.3 -16.2 0.16", "O 166 (Ga3) 3.24 5.79 5.88 5.58 6.03 0.37", "O 143 (Ga2Zn) 3.24 5.23 5.01 4.68 5.15 0.67", "Zn 64 (5 O) 3.35 20.9 19.5 19.9 19.7 0.83", "O 72 (Ga3) 3.37 5.83 5.85 5.51 5.99 0.50", "Ga 15 (4 O) 3.39 -7.0 15.7 15.7 16.5 0.49", "Zn 61 (4 O) 3.50 -18.7 -19.6 -19.9 -20.1 0.92", "Ga 56 (4 O) 3.51 -19.0 -13.3 -13.4 -13.8 0.35", "Ga 40 (5 O) 3.55 -19.2 -25.7 -26.0 -26.6 0.40", "O 100 (Ga3Zn) 3.89 -2.86 -2.41 2.33 -2.52 0.99"]}, "run_times": ["r²SCAN ground state, with core levels and field gradients, in VASP, 2 runs (174 to 175 atoms): 496 to 599 s each on 16 vCPUs (AMD EPYC, Intel Xeon).", "LAK ground state, with core levels and field gradients, in VASP (175 atoms): 771 s on 16 vCPUs (AMD EPYC).", "HSE06 ground state, with core levels and field gradients, in VASP (175 atoms): 4,115 s on 16 vCPUs (AMD EPYC)."]}